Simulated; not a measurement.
{"formula": "NaCaFeH6", "space_group": "F-43m", "property": "magnetic ground state among collinear orders", "method": {"name": "r²SCAN", "program": "dft", "known_error": "On insulators without a U in our tests, it told rightly whether a magnet has a net moment or is an antiferromagnet in 124 of 135, missed measured ordered moments by 0.4 μB on average, and gave an order to 9 of 22 that really have none. Its competing phases and elements may have used any of our builds. Put on one zero, their energies agreed within 0.13 meV per atom in nine of ten, but about one magnetic run in fifty ended in another state."}, "notes": ["The moments are spins alone, and a site's is that within a sphere whose radius is about 0.4 of its atom's shortest bond.", "r²SCAN puts the magnetic metals Cr, Fe and Co too low in energy beside many of their compounds, so this crystal's energy above the hull may be too high."], "caution": "Some of these results are doubtful; see the notes after them.", "structure": {"cell": {"a": 7.029}, "sites": [["Na", "4a", 0, 0, 0], ["Ca", "4b", 0.5, 0.5, 0.5], ["Fe", "4c", 0.25, 0.25, 0.25], ["H", "24g", 0.0251, 0.25, 0.25]], "relaxed_in": "r²SCAN", "starting_structure": "a calculated one, made by putting other elements into a structure from the Materials Project or the Crystallography Open Database and relaxing it with the learned potential PET-OMat"}, "values": {"magnetic_order": "antiferromagnetic", "kind_of_order_is_decided_in_this_method": true, "net_moment_μB_per_formula_unit": 0.0, "site_moments_μB": {"Fe": [0.83, -0.83]}, "list_of_orders_from_another_structure_or_filling": [{"order": "the ground state's order (spins opposed in 2/3 of the Fe–Fe pairs at 4.97 Å and none at 7.02 Å)", "energy_meV_per_magnetic_atom": -327}, {"order": "spins opposed in half of the Fe–Fe pairs at 4.97 Å and all at 7.02 Å", "energy_meV_per_magnetic_atom": -66}, {"order": "spins opposed in 2/3 of the Fe–Fe pairs at 4.97 Å and 1/3 at 7.02 Å", "energy_meV_per_magnetic_atom": -64}, {"order": "parallel spins", "energy_meV_per_magnetic_atom": 0}]}, "ground_state": {"method": "r²SCAN", "program": "dft", "energy_above_hull_meV_per_atom": 45}, "notes_on_the_results": {"notes": ["By their coarse meshes of k-points, the list's energies can be several meV off.", "Spins are opposed in 2/3 of the Fe–Fe pairs at 4.97 Å and in none at 7.03 Å. The spins form alternating (100) layers, 3.5 Å apart.", "This is the lowest state found from eight collinear starts. The list's distances and energies, per Fe, are from rougher runs with fewer k-points, on the structure to which parallel spins first relaxed. With the two compared states relaxed and with the full k-points, this state lies 1.3 meV per Fe below parallel spins. The list leaves out the state without moments, which lies at +394. In the list, the states at −66, −64 and 0 are metals.", "Parallel spins gain 342 meV per Fe by a distortion that changes the crystal's symmetry, to which an opposed order led, and the comparison allows for that.", "In its magnetic order, a distortion strains the crystal by up to 2.3% and shifts atoms by up to 0.04 Å, which is averaged out in the structure that is given.", "The list is from before parallel spins gained 342 meV per Fe, so its differences hold much of that gain, and aren't couplings of the spins.", "Without a U, the gap in r²SCAN of a compound with moments on an open d shell can be several times too narrow."]}}